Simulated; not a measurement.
{"formula": "KTl2ReF8", "space_group": "P2/m", "property": "magnetic ground state among collinear orders", "method": {"name": "r²SCAN", "program": "dft", "known_error": "On insulators without a U in our tests, it told rightly whether a magnet has a net moment or is an antiferromagnet in 124 of 135, missed measured ordered moments by 0.4 μB on average, and gave an order to 9 of 22 that really have none. Its competing phases and elements may have used any of our builds. Put on one zero, their energies agreed within 0.13 meV per atom in nine of ten, but about one magnetic run in fifty ended in another state."}, "notes": ["The moments are spins alone, and a site's is that within a sphere whose radius is about 0.4 of its atom's shortest bond. That holds only a third to three quarters of a 4d or 5d ion's spin.", "A label such as F2 counts that element's sites, in the structure's order.", "The values with spin–orbit coupling rest on a further run, with no atom moved and the spins started along c. All the others leave it out.", "The magnetic orders were compared without spin–orbit coupling, which is strong on Re, and can change which is lowest."], "caution": "Some of these results are doubtful; see the notes after them.", "values": {"magnetic_order": "antiferromagnetic", "kind_of_order_is_decided_in_this_method": false, "net_moment_μB_per_formula_unit": 0.0, "site_moments_μB": {"Re": [0.9, -0.9], "F2": [0.04, -0.04], "F3": [0.06, -0.06]}, "with_spin_orbit": {"sizes_of_spin_moments_μB": {"Re": 0.87}}, "without_it_on_the_same_k_points": {"sizes_of_spin_moments_μB": {"Re": 0.9}}, "list_of_orders": [{"order": "the ground state's order (spins opposed in all of the Re–Re pairs at 4.74 Å, none at 6.61 Å and all at 7.90 Å)", "energy_meV_per_magnetic_atom": -0.5}, {"order": "spins opposed in none of the Re–Re pairs at 4.74 Å, all at 6.61 Å and all at 7.90 Å", "energy_meV_per_magnetic_atom": -0.4}, {"order": "spins opposed in all of the Re–Re pairs at 4.74 Å, none at 6.61 Å and none at 7.90 Å", "energy_meV_per_magnetic_atom": -0.4}, {"order": "spins opposed in none of the Re–Re pairs at 4.74 Å, all at 6.61 Å and none at 7.90 Å", "energy_meV_per_magnetic_atom": -0.4}, {"order": "parallel spins", "energy_meV_per_magnetic_atom": 0}]}, "structure": {"cell": {"a": 4.743, "b": 7.895, "c": 6.611, "beta": 94.59}, "sites": [["K", "1a", 0, 0, 0], ["Tl", "2l", 0.5, 0.2405, 0.5], ["Re", "1b", 0, 0.5, 0], ["F", "2m", 0.4209, 0, 0.2753], ["F", "2n", 0.3445, 0.5, 0.1579], ["F", "4o", 0.1175, 0.3198, 0.8332]], "relaxed_in": "r²SCAN", "starting_structure": "a calculated one from the Alexandria database"}, "ground_state": {"method": "r²SCAN", "program": "dft", "energy_above_hull_meV_per_atom": 80}, "notes_on_the_results": {"notes": ["By their coarse meshes of k-points, the list's energies can be several meV off.", "The lowest orders that were compared lie within 1 meV per magnetic atom of each other, so in this method the crystal would order only below about 10 K, if at all, unless other pairs of spins couple more strongly.", "The magnetic order is undecided, since the lowest states are too close to rank with confidence. One of them has a net moment of 2.0 μB per formula unit, and the values are for another. Spins are opposed in all of the Re–Re pairs at 4.74 Å and in none at 6.61 Å. The spins form alternating (110) layers, 4.1 Å apart.", "This is the lowest state found from nine collinear starts. The list's distances and energies, per Re, are from rougher runs with fewer k-points, on the structure relaxed from parallel spins. With the full k-points, and relaxed only where that promised a gain, this state lies 0.5 meV per Re below parallel spins. Relaxing this order promised next to no gain, so its structure is the one to which the parallel start relaxed. The gap depends on the order: in r²SCAN and on the same k-points, another state, with a net moment of 2.0 μB per formula unit, has a gap that is 0.15 eV narrower. The list leaves out further states, from −0.3 up.", "Without a U, the gap in r²SCAN of a compound with moments on an open d shell can be several times too narrow."]}}